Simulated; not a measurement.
{"formula": "DyNiGa", "space_group": "Pnma", "property": "electric field gradients and quadrupole couplings", "method": {"name": "r²SCAN", "program": "our DFT code", "known_error": "In our tests on 74 crystals, 83 quadrupole couplings of various elements lay typically 10% from the measured ones, and within 25% four times in five, though small ones can be far off."}, "notes": ["The gradients are for atoms at rest. Vzz is the tensor's principal value of largest size. A coupling is the size of eQVzz/h, for the isotope's tabulated quadrupole moment Q (Stone, IAEA, INDC(NDS)-0833, 2021).", "The gradient at Ni is less sure than the known error says. In our repeats of gradients over 0.3 × 10²¹ V/m² that passed our other checks, our DFT code's and VASP's sizes differed by over a quarter at 17 of 48 sites of Ni and 12 of 44 of Ir, against 4% of all others.", "In our tests on five metals of lanthanides with 4f in the core, each relaxed in both codes, our DFT code's and VASP's gradients at atoms other than the lanthanide and Pt differed by up to a quarter, and small ones and their asymmetries by more.", "Any hyperfine field from the 4f moments of Dy is left out.", "The remaining notes are on the crystal's structure and ground state.", "Dy is calculated as trivalent, with its 4f electrons held in the core, so their moment and levels are left out. Its PAW file is pslibrary's, regenerated with an added f projector that was set by agreement with VASP."], "caution": "Some of these results are doubtful; see the notes after them.", "structure": {"cell": {"a": 6.834, "b": 4.275, "c": 7.219}, "sites": [["Dy", "4c", 0.0193, 0.25, 0.1963], ["Ni", "4c", 0.2938, 0.25, 0.9075], ["Ga", "4c", 0.1771, 0.25, 0.5798]], "relaxed_in": "r²SCAN", "starting_structure": "a calculated one from the Materials Project"}, "values": {"sites": {"Dy": {"Vzz_1e21_V_per_m2": null}, "Ni": {"Vzz_1e21_V_per_m2": 4.41, "asymmetry": 0.4, "isotope": "61Ni", "quadrupole_coupling_size_MHz": 17.3, "highest_NQR_line_MHz": 8.87}, "Ga": {"Vzz_1e21_V_per_m2": 5.48, "asymmetry": 0.06, "Vzz_axis": "along a (towards a neighbouring Ni)", "isotope": "69Ga", "quadrupole_coupling_size_MHz": 22.7, "highest_NQR_line_MHz": 11.3}}}, "ground_state": {"method": "r²SCAN", "program": "our DFT code", "energy_above_hull_meV_per_atom": 0, "magnetic_order_without_4f_moments": "none"}, "notes_on_the_results": {"notes": ["In 10²¹ V/m², Vzz comes out as +6.53 (asymmetry 0.52) at Dy. That isn't given as a value, since the 4f electrons are frozen as a round shell, which leaves out their own gradient.", "Among the atoms of Ga, Vzz lies along 2 different directions.", "By Löwdin's projections, Ga's p orbital along the axis of Vzz holds 0.82 electrons, and the two across it 0.89 each on average. These counts move charge from anions to cations, so they compare only between sites with like neighbours, and to about 0.03 electron. In our tests an imbalance of under 0.2 electron followed the gradient poorly.", "At Ni, a coarser mesh of k-points may change the gradient by up to a quarter, or by 0.04 × 10²¹ V/m² where it is small.", "The remaining notes are on the crystal's structure and ground state.", "Learned potentials relaxed some other structures of this formula and put them higher, and DFT didn't calculate them, so one may still be lower."]}, "run_times": {"this_property": ["Our DFT code, r²SCAN single point with electric field gradients (12 atoms, 924 k-points): 23 s on 16 vCPUs (AMD EPYC).", "Our DFT code, r²SCAN single point with electric field gradients (12 atoms, 400 k-points): 33 s on 4 vCPUs (AMD EPYC).", "Our DFT code, r²SCAN single point (12 atoms, 400 k-points): 51 s on 4 vCPUs (AMD EPYC).", "Together these used 12 vCPU-minutes."]}}